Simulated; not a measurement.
{"film": "amorphous Ga–Zn oxide (Ga:Zn = 1:1)", "defect": "an oxygen vacancy", "method": "Plane-wave PAW DFT in VASP 6.6.1, with the potentials In_d, Ga_d_GW, Zn, O and H, at 450 eV, in a periodic amorphous cell of about 72 metal atoms, made self-consistent at the one k-point (¼, ¼, ¼). Each run begins with a rough one in PBEsol, which in a charged cell gives a BRMIX warning, as it starts from neutral atoms. Every run is a single point at a structure that r²SCAN relaxed in our DFT code, in a cell that a learned potential had quenched. A defect's structure is a minimum from a search about one site. It needn't be the lowest there, nor its charge the stable one. The cell has one defect for about 100 O, and a uniform background cancels any charge. Its O are matched to the perfect film's by the least movement, which also names any vacant site, and a distance from the defect is from the nearest of that site and its H. r²SCAN and LAK are meta-GGAs, and HSE06 is a screened hybrid. A shift is a core electron's binding energy, as XPS sees it, less its element's mean in the perfect cell. An initial-state shift has no hole, and is that of the depth of r²SCAN's 1s level, for the metals too. A shift with the hole comes from the cost in total energy of taking an electron from one atom's O 1s, In 3d, Ga 2p or Zn 2p shell and out of the cell, while the valence electrons relax, without spin, and the atoms and the other core electrons are held. That cost less the 1s level's depth is set against its mean over eight O, or two atoms of that metal, drawn at random from the perfect cell, and the difference is added to the initial-state shift. A defect's cell is aligned with the perfect one on the levels of the half of the atoms that lie furthest from the defect. The atoms described are any hydroxyl's O, the nearest metal to any H on metal and, where electrons are trapped, the nearby metal or pair of metals whose spheres gain most s electrons in r²SCAN. Beside an H, those must also match the metals that hold the electrons in our DFT code. If that leaves no O or no metal, the most changed one is added, which is that within 4 Å whose 1s level the defect moves most, up or down. In, Ga and Zn count as bonded to O within 2.65, 2.35 and 2.5 Å, and to H within 2.45, 2.2 and 2.25, and H to O within 1.3.", "film's_making": "The film is modelled by 8 cubic, periodic and stoichiometric cells of 162 atoms, with no surface and no hydrogen of their own. A learned potential cooled each from a melt, at 10 K/ps from 1,900 to 700 K, at no pressure. r²SCAN relaxed the cells to zero pressure, though a cube keeps a shear stress of about 1 GPa, and aged them: it put a vacancy (neutral, and +2) or a proton at each O, or a hydride beside each metal atom, relaxed, undid that and relaxed again, and kept any form that was over 0.04 eV lower with no O–O or metal–metal bond. A wider search can still find lower ones. A sputtered or ALD film isn't made so, and its structure may differ.", "known_errors": "An initial-state shift can have the wrong sign beside a defect: in our first 450 or so defects, r²SCAN's hole added 0.4 to 1.0 eV at a hydroxyl, and took 0.3 to 1.0 eV from a metal with trapped electrons, 0.2 ± 0.1 from a hydride's metal and 0.1 ± 0.2 from an O beside a vacancy. Beside a charged defect that was alone, with no free carriers, the shifts would be roughly 0.2 eV higher for each positive charge and lower for each negative one, which can be 100% of them, and that isn't added. The few drawn atoms leave the zero of the shifts with a hole unsure by about 0.04 eV, or 8% of a shift of 0.5 eV. In five defects' cells, a cutoff of 600 eV or four k-points moved r²SCAN's shifts by at most 0.01 eV, or 2% of their mean size. Between gases, such shifts were within about 5% of those of PySCF with all electrons, though each metal had only two or three gases. No larger cell was tried, and no second code has repeated a film.", "lab_check": "Against hydroxyls' measured O 1s shifts in eight crystalline hydroxides and oxyhydroxides, r²SCAN's were 14% (0.16 eV) off on average, mostly too small, which passes our bar of 25%. LAK's and HSE06's were 12% off. In amorphous InGaZnO₄, ZnGa₂O₄ and ZnAl₂O₄, seven separations of O 1s from a metal's line, less the same in that metal's own oxide, were 92% (0.23 eV) off in r²SCAN, which misses that bar, though the sources themselves scatter by 0.1 to 0.3 eV. The shifts of metal–metal bonds in GaSe and InSe had the right sign and were 33% too small, but are too few for a test. No shift at a vacancy or a hydride was checked.", "series": "XPS shifts: oxygen vacancies in amorphous Ga–Zn oxide (Ga:Zn = 1:1)", "cell": {"name": "cell 8, site 138", "atoms_with_no_defect": "Ga36 Zn36 O90", "side_Å": 12.65, "film's_density_g/cm³": 5.17}, "charge": "0", "metals_about_the_vacant_site_in_the_perfect_film": "Ga2Zn", "atoms_within_4_Å_of_the_defect_or_described_below,_by_their_numbers_in_this_cell,_xyz_in_Å": "the vacant site: 0.00 0.00 0.00; Zn 71: -0.86 1.16 -0.52; Ga 24: 1.53 0.34 -0.41; Ga 0: -0.67 -2.30 0.73; O 157: 0.99 -1.79 1.51; O 113: -2.00 1.64 1.13; O 86: -1.43 -2.29 -1.01; O 130: 2.36 -1.16 -1.23; O 78: -2.47 0.45 -1.51; O 149: 2.76 0.38 1.04; Zn 54: 1.58 0.08 2.54; O 87: -2.09 -1.71 1.77; O 81: 2.38 2.23 -0.71; Ga 21: -0.79 2.05 2.51; O 133: -0.09 0.55 3.32; O 114: -0.54 3.10 -1.22; Zn 39: -2.97 0.05 1.79; Zn 45: 2.03 -2.83 -0.05; Ga 29: -2.49 -1.12 -2.48; Zn 44: 1.02 3.56 0.02; O 89: 0.30 3.31 1.79", "about_this_form": ["The perfect film here is a lower form of the cell, to which the search for this defect led, though the drawn atoms are the first form's."], "atoms": [{"line": "O 1s of atom 157", "is": "the most changed O within 4 Å", "neighbours_(and_how_many_O_each_metal_has)": "Ga at 1.90 Å (4 O), Zn at 1.99 Å (4 O), Zn at 2.15 Å (5 O), Zn at 2.21 Å (4 O)", "from_the_defect_Å": 2.55, "in_the_perfect_film": "Zn at 1.87 Å (4 O), Zn at 2.01 Å (4 O), Zn at 2.01 Å (4 O), Zn at 2.08 Å (4 O)", "moved_from_there_Å": 1.18, "initial-state_shift_in_r²SCAN_eV": 0.38, "of_which_the_change_from_the_perfect_film_eV": 0.64, "shift_with_the_hole_eV": {"r²SCAN": 0.08, "LAK": 0.08, "HSE06": 0.09}}, {"line": "Ga 2p of atom 24", "is": "a metal with a share of the trapped electrons", "neighbours": "O at 1.90, 1.91 and 2.09 Å; nearest metal Zn at 2.52 Å", "from_the_defect_Å": 1.62, "in_the_perfect_film": "O at 1.83, 1.85, 1.86 and 1.94 Å; nearest metal Ga at 2.98 Å", "moved_from_there_Å": 0.36, "s_electrons_gained_in_r²SCAN": 0.13, "initial-state_shift_in_r²SCAN_eV": 0.22, "of_which_the_change_from_the_perfect_film_eV": -0.39, "shift_with_the_hole_eV": {"r²SCAN": -0.29, "LAK": -0.26, "HSE06": -0.34}}, {"line": "Zn 2p of atom 71", "is": "a metal with a share of the trapped electrons", "neighbours": "O at 2.02, 2.06 and 2.09 Å; nearest metal Ga at 2.52 Å", "from_the_defect_Å": 1.53, "in_the_perfect_film": "O at 1.95, 1.97, 1.99 and 1.99 Å; nearest metal Ga at 3.08 Å", "moved_from_there_Å": 0.49, "s_electrons_gained_in_r²SCAN": 0.07, "initial-state_shift_in_r²SCAN_eV": 0.79, "of_which_the_change_from_the_perfect_film_eV": 0.42, "shift_with_the_hole_eV": {"r²SCAN": 0.27, "LAK": 0.26, "HSE06": 0.24}}], "other_atoms_within_4_Å": {"columns": "the atom (and its neighbours), its distance from the defect in Å, its initial-state shift in r²SCAN, and the change in that from the perfect film, in eV", "rows": ["Ga 0 (4 O) 2.50 0.37 0.19", "O 113 (GaZn3) 2.82 0.43 0.01", "O 86 (Ga3, was Ga3Zn) 2.89 0.08 -0.11", "O 130 (Ga2Zn) 2.91 -0.14 -0.36", "O 78 (Ga2Zn) 2.93 0.31 0.02", "O 149 (GaZn2, was Ga2Zn2) 2.97 -0.16 -0.13", "Zn 54 (4 O) 2.99 0.27 0.27", "O 87 (Ga2Zn) 3.23 0.34 0.10", "O 81 (Ga2Zn2) 3.34 0.43 -0.48", "Ga 21 (4 O) 3.34 -0.40 -0.08", "O 133 (GaZn2) 3.36 0.01 -0.06", "O 114 (GaZn3) 3.37 0.35 -0.35", "Zn 39 (4 O) 3.47 -0.08 0.16", "Zn 45 (5 O, was 4 O) 3.48 0.23 0.53", "Ga 29 (5 O) 3.69 0.34 0.18", "Zn 44 (4 O) 3.70 -0.32 -0.26", "O 89 (GaZn2) 3.78 -0.54 -0.14"]}, "initial-state_shifts_in_r²SCAN_of_the_cell's_89_O": {"mean_change_from_the_perfect_film_of_the_11_within_4_Å_eV": -0.08, "greatest_eV": {"here": 1.12, "at_the_same_sites_in_the_perfect_film": 1.12}, "number_over_+0.8_eV": {"here": 2, "at_the_same_sites_in_the_perfect_film": 2}}, "mean_seconds_for_one_hole_on_16_vCPUs,_with_the_last_two_starting_from_r²SCAN's_orbitals": {"the start in PBEsol": 230, "r²SCAN": 285, "LAK": 375, "HSE06": 2707}, "run_times": ["r²SCAN ground state, with core levels and field gradients, in VASP, 2 runs (161 to 162 atoms): 584 to 585 s each on 16 vCPUs (AMD EPYC).", "single points with a core hole in r²SCAN, then LAK, then HSE06, in VASP, 3 runs (161 atoms): 2,690 to 4,532 s each on 16 vCPUs (AMD EPYC).", "LAK ground state, with core levels and field gradients, in VASP (161 atoms): 727 s on 16 vCPUs (Intel Xeon).", "HSE06 ground state, with core levels and field gradients, in VASP (161 atoms): 2,312 s on 16 vCPUs (Intel Xeon)."]}